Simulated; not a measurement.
{"formula": "SmAlO3", "space_group": "Pnma", "property": "core-level shift in X-ray photoemission", "of": {"line": "O 1s", "reference": "IrO₂, in space group 136"}, "method": {"name": "r²SCAN without spin–orbit coupling, with a core electron taken out of one atom in a supercell of 80 atoms, and the valence electrons relaxed (ΔSCF). Our own script subtracts the reference crystal's result", "program": "VASP 6.6.1, with our DFT code and pydefect 0.10.1 for a charged supercell's images", "known_error": "In our tests on 16 lines of oxides with a gap, 11 shifts were 0.4 to 1.5 eV above the measured ones, by 1.1 on average, and the others, which were Ti's and those of the narrow-gap Bi₂O₂Se, were up to 0.8 below them."}, "notes": ["The hole leaves the supercell charged. The screening part includes a correction of +0.54 eV for its periodic images, with the electrons' permittivity of 4.0 to 4.2 that our DFT code gives in r²SCAN.", "Counted from the valence band's top, as the known error's measurements of such crystals are too, a shift tells as much of that top as of the atom's charge. Counted from the Fermi level, as most spectra are, the line would lie higher by up to that top's real distance from the conduction band. The top is r²SCAN's, whose error differs between kinds of state, so a small shift between two crystals with unlike tops may be the functional's.", "The 4f electrons of Sm are held in the core, so the line is counted from a valence band's top that leaves out their levels, though those may be the real crystal's highest filled ones.", "The sites of O are numbered as the structure lists them, and a value without a site is the mean over its atoms.", "A positive shift is a higher binding energy than the reference's. The initial-state part is from the level's depth in the ground state, and the screening part is positive where the hole is screened less well than in the reference. Satellites, vibrations and surfaces are left out.", "The level's depth is from the crystal's own cell, and the screening part from two runs of the supercell with the same settings, with the hole and without. There the hole's atom is a species of its own, and the others may have softer PAW files.", "The reference was calculated at its measured structure.", "The remaining notes are on the crystal's structure and ground state.", "Sm is calculated as trivalent, with its 4f electrons held in the core, so their moment and levels are left out. Its PAW file is pslibrary's, regenerated with an added f projector that was set by agreement with VASP.", "Sm's empty 4f level may really lie below the conduction band, and narrow the gap.", "The gap in r²SCAN is usually too narrow, unless a real 4f level lies inside it."], "structure": {"cell": {"a": 5.291, "b": 7.47, "c": 5.283}, "sites": [["Sm", "4c", 0.0292, 0.25, 0.4927], ["Al", "4a", 0, 0, 0], ["O", "4c", 0.4896, 0.25, 0.568], ["O", "8d", 0.2229, 0.5364, 0.7237]], "relaxed_in": "r²SCAN", "starting_structure": "a measured one from the Crystallography Open Database"}, "values": {"binding_energy_from_the_valence_band_top_eV": 528.06, "binding_energy_shift_eV": -1.94, "initial_state_part_eV": -3.96, "screening_part_eV": 2.02, "binding_energy_from_the_valence_band_top_by_site_eV": {"O1": 528.04, "O2": 528.07}, "binding_energy_shift_by_site_eV": {"O1": -1.96, "O2": -1.93}, "initial_state_part_by_site_eV": {"O1": -3.97, "O2": -3.95}, "screening_part_by_site_eV": {"O1": 2.01, "O2": 2.02}, "counted_from": "the valence band's top", "reference_counted_from": "the Fermi level"}, "ground_state": {"method": "r²SCAN", "program": "our DFT code", "energy_above_hull_meV_per_atom": 0, "magnetic_order_without_4f_moments": "none"}, "run_times": {"this_property": ["Our DFT code, r²SCAN DFPT permittivity and Born charges with their ground state (20 atoms, 54 k-points): 61 s on 16 vCPUs (AMD EPYC).", "pydefect, image-charge correction: 2 s on 4 vCPUs (AMD EPYC).", "Its runs, timed or not, include those on its reference."]}}